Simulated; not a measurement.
{"material": "amorphous Hf₅₉Al₃₆Zr₅ oxide", "nominal_atomic_percent": {"Al": 12.77, "Hf": 20.92, "O": 64.54, "Zr": 1.77}, "how_its_cells_were_made": "The learned potential PET-MAD-S 1.6 cooled 6 melts of about 99 atoms (starting temperature 4000 to 4400 K) at 89 to 98 K/ps, with its pressure corrected to DFT's, to 45% of their starting temperature, and then to 300 K in a few ps. VASP, in r²SCAN+rVV10 without spin, then relaxed each glass's atoms and volume at 0 K. Springs kept the hot anions from pairing. So fast a quench leaves more disorder than a real glass has, and the composition may really crystallise or unmix.", "cell": "Number 6 of 6. One cell's values scatter about the glass's.", "atoms_in_the_cell": {"Al": 14, "Hf": 21, "O": 65, "Zr": 1}, "structure": {"method": "A learned potential's quench, last relaxed in r²SCAN+rVV10 by our DFT code.", "cubic_cell_side_angstrom": 10.484, "positions_angstrom": {"Al": [[2.5, 4.18, 8.8], [5.15, 5.31, 7.44], [7.39, 3.96, 3.61], [6.34, 0.88, 3.28], [9.61, 4.33, 1.96], [8.86, 0.43, 9.69], [4.57, 0.57, 5.57], [6.63, 5.64, 10.24], [7.76, 2.62, 0.52], [3.98, 7.79, 6.11], [2.25, 6.02, 4.68], [6.84, 6.95, 5.21], [6.66, 8.02, 1.76], [0.15, 2.24, 10.24]], "Hf": [[4.31, 3.01, 3.75], [9.5, 8.25, 5.61], [2.42, 2.9, 6.16], [0.63, 0.34, 7.19], [1.71, 7.6, 8.02], [9.34, 10.0, 2.02], [4.36, 7.73, 9.93], [4.78, 3.21, 0.51], [4.97, 6.09, 3.05], [1.79, 1.41, 2.54], [1.89, 4.55, 1.3], [7.17, 10.36, 6.78], [5.94, 0.13, 0.12], [4.18, 9.13, 3.19], [9.86, 4.95, 5.42], [9.27, 1.45, 4.79], [7.91, 3.15, 8.05], [3.5, 0.59, 8.44], [8.59, 8.19, 9.87], [10.06, 5.3, 9.24], [10.39, 7.05, 2.72]], "O": [[4.35, 2.38, 5.75], [2.5, 6.87, 6.29], [0.62, 8.8, 6.75], [9.05, 3.54, 9.92], [7.44, 8.52, 6.0], [5.9, 9.77, 2.1], [9.36, 8.64, 3.71], [3.62, 4.45, 7.42], [10.11, 1.32, 8.72], [1.4, 1.12, 0.49], [9.47, 4.41, 7.44], [6.52, 3.88, 10.23], [6.37, 6.28, 1.36], [0.42, 6.83, 4.75], [1.78, 9.96, 8.73], [0.41, 1.97, 5.97], [8.52, 7.95, 1.51], [10.41, 5.6, 0.94], [6.17, 7.76, 3.58], [8.12, 0.66, 3.22], [0.11, 0.7, 3.33], [7.98, 1.77, 6.65], [3.7, 4.84, 4.33], [8.04, 3.65, 1.97], [2.38, 2.41, 8.24], [10.19, 7.36, 8.86], [3.12, 2.89, 1.83], [9.33, 10.31, 6.0], [10.1, 9.61, 10.38], [4.45, 0.82, 3.59], [3.77, 8.19, 7.96], [4.62, 1.67, 9.76], [7.86, 10.08, 0.51], [8.53, 6.42, 5.75], [8.2, 9.65, 8.49], [6.3, 8.41, 10.32], [1.06, 3.76, 9.97], [4.14, 9.34, 5.27], [2.62, 0.64, 6.52], [5.11, 4.25, 2.22], [3.42, 4.58, 10.33], [2.35, 2.35, 4.19], [0.52, 3.25, 2.04], [1.44, 5.6, 8.42], [3.56, 7.31, 4.09], [8.15, 6.19, 9.63], [2.31, 7.65, 10.09], [4.03, 9.79, 10.13], [5.38, 6.67, 6.26], [5.23, 0.23, 7.41], [6.21, 1.74, 1.37], [5.33, 6.11, 9.1], [9.29, 1.5, 0.74], [2.69, 10.08, 2.18], [1.75, 5.9, 2.77], [4.29, 7.66, 1.62], [9.34, 5.38, 3.34], [6.31, 2.62, 3.85], [0.64, 8.69, 1.88], [8.78, 3.41, 4.66], [6.57, 5.4, 4.2], [7.38, 1.54, 9.44], [1.34, 4.56, 5.47], [6.33, 0.29, 5.03], [6.53, 4.27, 7.4]], "Zr": [[1.71, 9.5, 0.36]]}}, "density": {"method": "The volume that VASP's r²SCAN+rVV10 gave after the learned potential's quench.", "known_error": "It was 4% from the measured density (root mean square) in 45 oxide glasses and dense films.", "g_per_cm3": 7.58}, "thermal_conductivity": {"method": "Calculated by the harmonic theory of Allen and Feldman, in r²SCAN+rVV10 without spin, by our plane-wave PAW DFT code. That relaxed the cell's atoms again at its volume, to 0.003 eV/Å, and found its force constants by perturbation theory, at 500 eV and Γ. They were interpolated to 4×4×4 wavevectors, with the long-ranged forces of the Born charges. A mode's diffusivity sums its couplings to the others by the heat flux, and we gave that sum's delta function a Gaussian's standard deviation of 1.3 meV, which is four spacings of the lower half of the modes. The modes have Bose–Einstein statistics, and the structure is frozen at every temperature. Anharmonicity, the long free paths of sound waves, any electrons' heat and a film's interfaces are left out.", "known_error": "It usually reads low, and it failed its check on films. For about 55 bulk oxide glasses at room temperature, it gave a median 0.8 of the measured value, and 0.65 to 1.1 for eight in ten. About a quarter of those were measured as diffusivities, which we multiplied by our own heat capacities. For 19 oxide and nitride films the median was 0.8 too, but that range was 0.5 to 1.6, and it predicted the changes between one laboratory's films no better than assuming none. In–Zn and In–Ga–Zn oxides read 0.45 to 0.75, and no oxide of Hf or Zr could be checked. Other temperatures are nearly unchecked, and the cold values can be much lower still, as Si₃N₄'s was at 100 K.", "at_300_k_w_per_m_k": 0.919, "along_x_y_and_z_at_300_k_w_per_m_k": [0.887, 0.969, 0.901], "by_temperature_w_per_m_k": {"100 K": 0.381, "150 K": 0.568, "200 K": 0.72, "250 K": 0.835, "300 K": 0.919, "400 K": 1.03, "500 K": 1.09, "600 K": 1.12}}, "dielectric_response": {"method": "Perturbation theory in r²SCAN+rVV10 by our DFT code, on a shifted 2×2×2 mesh, with the ions' part from the harmonic modes at Γ. One soft mode can dominate that part in a cell.", "known_error": "These weren't themselves checked against measurements. In 356 oxide cells both constants were a median 2% above those of a method in VASP, whose static constant erred by about 25% against measured oxides. That one was 1.6 to 1.8 times too high for five of nine films with much La or Zr, and only 0.4 to 0.6 of the four highest measured constants, those of Nb₂O₅, SrTa₂O₆, LaLuO₃ and a bismuth borate.", "electronic_dielectric_constant": 3.92, "static_dielectric_constant": 14.9, "mean_born_charges_e": {"Al": 3.04, "Hf": 4.82, "O": -2.29, "Zr": 5.04}}, "run_times": ["r²SCAN+rVV10 relaxation, perturbation theory with a field and Allen–Feldman sums in our DFT code (101 atoms): 602 s on 16 vCPUs (AMD EPYC)."]}